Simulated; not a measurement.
{"formula": "MnGa", "space_group": "P4/mmm", "property": "pair of antisites", "of": {"defect": "Ga and Mn on each other's sites", "charge": 0}, "method": {"name": "r²SCAN supercell, relaxed in a fixed cell", "program": "dft", "known_error": "It wasn't checked against measurement; in seven tests a larger cell changed it by up to 0.34 eV, and may change it by more where the two atoms aren't neighbours or leave their sites."}, "notes": ["Two nearby atoms of unlike elements, from among Ga and Mn, were exchanged in an antiferromagnetic supercell of 64 atoms that repeats every 10.7 Å, and all atoms were relaxed in the fixed cell.", "The remaining notes are on the crystal's structure and ground state.", "r²SCAN can give a metal moments that are too large, or that the real one lacks, and can choose the wrong order.", "r²SCAN's large moments on Mn made several metals' volumes over 5% too large in our tests."], "caution": "The crystal's structure or ground state is in some doubt; see the notes after the results.", "structure": {"cell": {"a": 2.78, "c": 3.654}, "sites": [["Mn", "1a", 0, 0, 0], ["Ga", "1d", 0.5, 0.5, 0.5]], "relaxed_in": "r²SCAN", "starting_structure": "a calculated one from the Materials Project"}, "values": {"energy_to_exchange_two_nearby_atoms_eV": 1.05}, "ground_state": {"method": "r²SCAN", "program": "dft", "energy_above_hull_meV_per_atom": 0, "magnetic_order": "antiferromagnetic"}, "notes_on_the_results": {"notes": ["The pair is Ga–Mn (2.68 Å), whose exchange takes 1.05 eV.", "The mean distance to the atoms that were nearest to each site goes from 2.72 to 2.71 Å with Mn on Ga's site (5 Ga and 7 Mn, which end at 2.61 to 2.79 Å) and from 2.72 to 2.73 Å with Ga on Mn's site (5 Mn and 7 Ga, which end at 2.67 to 2.82 Å).", "The exchanged atoms' moments: Mn +3.6 μB, against +3.4 on its own site. Each is counted in a sphere whose size follows the atom's shortest bond, so part of a change can come from that. It has a net moment of 0.49 μB.", "A learned potential (PET-OMat) gave DFT its first guess, and found no other low minimum by pushing the atoms around this pair, leaving aside any in which it goes back.", "The remaining notes are on the crystal's structure and ground state.", "Against the structure on which the magnetic orders were first compared, the lowest one's relaxation strains the crystal by up to 3.6%."]}, "run_times": {"this_property": ["The learned potential PET-OMat, relaxations of a supercell with an antisite pair (64 atoms, 1 defect position): 29 s on 16 vCPUs (AMD EPYC).", "r²SCAN relaxation in a fixed cell, 2 runs (64 atoms, 16 k-points, spin-polarised): 75 s (4 steps) and 1.8 min (5 steps) on 16 vCPUs (AMD EPYC).", "r²SCAN single point, 2 runs (64 atoms, spin-polarised): 59 s (16 k-points) and 8.1 min (192 k-points) on 16 vCPUs (AMD EPYC).", "r²SCAN single point, 2 runs (4 atoms, spin-polarised): 6 s (256 k-points) and 14 s (3,072 k-points) on 4 vCPUs (AMD EPYC).", "Together these used 3.4 vCPU-hours.", "Its runs, timed or not, include those on the perfect crystal."]}}